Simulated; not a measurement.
{"formula": "SrSiO3", "space_group": "P-1", "property": "Seebeck coefficient against doping and temperature", "of": {"carriers": "electrons"}, "method": {"name": "Boltzmann equation at a constant relaxation time, on r²SCAN's bands with spin–orbit coupling", "program": "The DFT code and BoltzTraP2 26.3.1", "known_error": "In our only tests with gaps over 1 eV in r²SCAN, on three oxides and TiCoSb, whose gaps reach 2.2 eV, it fell short of all 14 measured coefficients, typically by a third. Our checks add no k-points between the lines that a note describes, so a value can occasionally be off by several times what they show, above all where many bands cross near an edge, as in a supercell."}, "notes": ["Each mass is that of one parabolic band with as many electrons and the same conductivity or Seebeck coefficient.", "The values without an axis are for grains of all orientations side by side. In so low a symmetry the axes are the conductivity's principal ones, which are found anew at each doping and temperature.", "While one sign of carrier conducts, the coefficient depends on how the relaxation time changes with energy, and not on its length. The second set of values has scattering in proportion to the density of states, which in doped crystals missed measurements by more, nearly always falling short, and sometimes had the wrong sign.", "The highest power factor is sought among the dopings of 10¹⁷ to 10²¹ per cm³ that give the coefficient the carriers' own sign, and leave the Fermi level within 0.5 eV of the gap.", "Doping only moves the Fermi level in the static crystal's bands, which is crude at 10²¹ per cm³. Phonon drag and polarons are left out, and whether the crystal can be so doped or so heated isn't calculated.", "The remaining notes are on the crystal's structure and ground state.", "A real form can lie above another if it is made at high pressure or temperature. DFT can also misrank two forms, as r²SCAN puts rutile above anatase, and hcp Co above bcc.", "The gap in r²SCAN is typically 20 to 30% too narrow, by our tests."], "caution": "Some of these results are doubtful; see the notes after them.", "values": {"net_doping_per_cm3": [1e+18, 1e+19, 1e+20, 1e+21], "seebeck_coefficient_microvolt_per_K": {"300 K": [-400, -210, -67, null], "600 K": [-490, -295, -122, null], "900 K": [-544, -347, -163, null]}, "seebeck_coefficient_with_scattering_by_density_of_states_microvolt_per_K": {"300 K": [-355, -168, -42, null], "600 K": [-442, -248, -84, null], "900 K": [-493, -296, -118, null]}, "seebeck_coefficient_by_axis_microvolt_per_K": {"best conducting": {"300 K": [-401, -210, -68, null], "600 K": [-492, -296, -123, null], "900 K": [-546, -349, -166, null]}, "second": {"300 K": [-400, -210, -67, null], "600 K": [-490, -295, -122, null], "900 K": [-544, -347, -164, null]}, "third": {"300 K": [-399, -209, -66, null], "600 K": [-489, -293, -120, null], "900 K": [-540, -343, -158, null]}}, "conductivity_over_relaxation_time_1e18_per_ohm_m_s": {"300 K": [0.057, 0.57, 5.4, null], "600 K": [0.055, 0.55, 5.3, null], "900 K": [0.053, 0.53, 5.1, null]}, "conductivity_over_relaxation_time_by_axis_1e18_per_ohm_m_s": {"best conducting": {"300 K": [0.062, 0.62, 5.9, null], "600 K": [0.06, 0.6, 5.8, null], "900 K": [0.059, 0.59, 5.7, null]}, "second": {"300 K": [0.055, 0.55, 5.2, null], "600 K": [0.054, 0.53, 5.1, null], "900 K": [0.052, 0.51, 5.0, null]}, "third": {"300 K": [0.054, 0.54, 5.0, null], "600 K": [0.052, 0.51, 4.9, null], "900 K": [0.049, 0.49, 4.7, null]}}, "fermi_level_above_the_conduction_band_bottom_eV": {"300 K": [-0.05, 0.01, 0.15, null], "600 K": [-0.17, -0.04, 0.14, null], "900 K": [-0.3, -0.11, 0.11, null]}, "conductivity_mass_in_electron_masses": {"300 K": [0.49, 0.5, 0.52, null], "600 K": [0.51, 0.51, 0.53, null], "900 K": [0.53, 0.53, 0.55, null]}, "seebeck_mass_in_electron_masses": {"300 K": [0.48, 0.48, 0.49, null], "600 K": [0.49, 0.49, 0.49, null], "900 K": [0.49, 0.49, 0.49, null]}, "highest_power_factor_over_relaxation_time_1e10_W_per_m_K2_s": {"300 K": 2.9, "600 K": 7.9, "900 K": 14}, "doping_at_that_power_factor_per_cm3": {"300 K": 3e+19, "600 K": 8e+19, "900 K": 1e+20}, "seebeck_coefficient_at_that_power_factor_microvolt_per_K": {"300 K": -135, "600 K": -134, "900 K": -142}, "gap_of_these_bands_eV": 5.15}, "structure": {"cell": {"a": 6.944, "b": 6.957, "c": 9.705, "alpha": 69.54, "beta": 83.24, "gamma": 75.49}, "sites": [["Sr", "2i", 0.0789, 0.4124, 0.3373], ["Sr", "2i", 0.2402, 0.251, 0.9976], ["Sr", "2i", 0.4127, 0.7704, 0.349], ["Si", "2i", 0.0445, 0.0179, 0.7044], ["Si", "2i", 0.2691, 0.7698, 0.9786], ["Si", "2i", 0.3849, 0.6636, 0.7071], ["O", "2i", 0.0318, 0.7413, 0.3943], ["O", "2i", 0.1335, 0.6034, 0.0554], ["O", "2i", 0.1363, 0.1009, 0.2611], ["O", "2i", 0.1373, 0.9937, 0.862], ["O", "2i", 0.2342, 0.8939, 0.622], ["O", "2i", 0.2731, 0.4756, 0.7377], ["O", "2i", 0.3822, 0.8371, 0.0824], ["O", "2i", 0.4254, 0.3718, 0.4004], ["O", "2i", 0.4403, 0.6866, 0.8612]], "relaxed_in": "r²SCAN", "starting_structure": "a calculated one from the Materials Project"}, "ground_state": {"method": "r²SCAN", "program": "dft", "energy_above_hull_meV_per_atom": 16, "magnetic_order": "none"}, "notes_on_the_results": {"notes": ["The bands have a gap of 5.15 eV, against a gap of 5.15 eV without spin–orbit coupling.", "Within 0.3 eV of their bottom, the conduction bands have minima at Γ (one valley).", "The sums count the calculated bands' states within 1.2 eV of the band edges, with BoltzTraP2's limit on the Fermi function's argument (fd._FD_XMAX) set to 60. For the second set, our script finds the mean squared velocity at each energy in bins of 0.005 meV, on up to eight randomly shifted k-meshes.", "BoltzTraP2 interpolated the bands from 506 k-points that symmetry leaves distinct, and misses further points near the edges by about 1 meV. The crystal's lattice planes lie up to 9.1 Å apart, so each k-point near a band edge was put on a line of 12 across the zone, at right angles to those planes. As a check, the sums were repeated with lines of half as many, and with a Fourier series that is smoother from one line to the next, each time with other random shifts. That changes the given tables of Seebeck coefficients and conductivities by 1% or less, with a coefficient's size taken as at least 86 μV/K and at most 500.", "A null Seebeck coefficient at one doping is where the Fermi level would lie over 0.5 eV beyond the gap, which wasn't calculated.", "The remaining notes are on the crystal's structure and ground state.", "The crystal lies 16 meV per atom above another structure of this formula, a measured one (COD 2006166) in space group C2/c."]}, "run_times": {"this_property": ["r²SCAN+SOC single point with band energies, 4 runs (30 atoms, 24 k-points): from 66 s (bands at 61 k-points) to 2.6 min (bands at 183 k-points) on 16 vCPUs, summing to 7.9 min.", "BoltzTraP2, band interpolation and Boltzmann transport, 3 runs (30 atoms, 19 bands): from 21 s to 26 s (both of those: 506 irreducible k-points) on 4 vCPUs (AMD EPYC), summing to 71 s.", "BoltzTraP2, band interpolation and search for valleys (30 atoms, 19 bands, 146 irreducible k-points): 2 s on 4 vCPUs (Intel Xeon).", "Together these used 2.2 vCPU-hours."]}}